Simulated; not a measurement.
{"formula": "YMnCoB2", "space_group": "I-4m2", "property": "magnetocrystalline anisotropy and orbital moments", "method": {"name": "r²SCAN with spin–orbit coupling, in the projected form, by second variation, summed by tetrahedra", "program": "dft", "known_error": "On 20 ferromagnetic metals in our tests, given their measured structures and orders, it had the measured easy direction for 16 and the anisotropy constant within a factor of two for 10, but another order can reverse its sign. r²SCAN has no unique form for spins that can tilt. On 60 random magnets with small cells, in the DFT code but with smearing, older PAW data and coarser k-meshes, the spin–orbit part in its multicollinear form, which we trust less, differed from the projected form's by a median of 21%, and had the other sign for 6. In the projected form, second variation came within 10% of self-consistent runs for 56 of the 58 of those that had both."}, "notes": ["The anisotropy field is 2K/M, the magnetic hardness is √(K/μ₀M²), and the bound on the energy product is for a coercivity as large as that field.", "The anisotropy is for 0 K, and includes the dipolar energy. We haven't tested the orbital moments against measurements.", "The remaining notes are on the crystal's structure and ground state.", "r²SCAN puts the magnetic metals Cr, Fe and Co too low in energy beside many of their compounds, so one that has been made can seem unstable, most of all where that element is among its competing phases.", "r²SCAN can give a metal moments that are too large, or that the real one lacks, and can choose the wrong order."], "values": {"anisotropy_constant_MJ_per_m3": 1.2, "anisotropy_energy_meV_per_magnetic_atom": 0.46, "easy_axis": "c", "direction_is_clear_of_the_k_point_error": true, "anisotropy_field_T": 7.2, "magnetic_hardness_parameter": 2.92, "bound_on_the_energy_product_kJ_per_m3": 35, "spin_magnetisation_T": 0.42, "orbital_moments_μB": {"spins along c": {"Mn": 0.018, "Co": 0.017}, "spins along a": {"Mn": 0.01, "Co": 0.019}}}, "structure": {"cell": {"a": 3.535, "c": 9.718}, "sites": [["Y", "2a", 0, 0, 0], ["Mn", "2c", 0, 0.5, 0.25], ["Co", "2d", 0, 0.5, 0.75], ["B", "4e", 0, 0, 0.3578]], "relaxed_in": "r²SCAN", "starting_structure": "a calculated one from the Alexandria database"}, "ground_state": {"method": "r²SCAN", "program": "dft", "energy_above_hull_meV_per_atom": 61, "magnetic_order": "ferromagnetic"}, "notes_on_the_results": {"notes": ["Spin–orbit coupling is added to the collinear state by second variation. In r²SCAN the spin moments within atomic spheres are Y −0.06, Mn 2.11, Co 0.34, B −0.11 μB. The magnetic atoms are taken to be those of Mn.", "The easy axis is c. Spins at right angles to it, along a, cost 0.46 meV per magnetic atom more, so K = 1.20 MJ/m³, to within about 0.02 from the k-points and how they are summed.", "In meV per magnetic atom, the energy along a less that along c is made of +0.49 from spin–orbit coupling in second variation with smearing, +0.00 from removing the smearing and −0.03 from the dipolar fields between the atoms (without a sample's shape). Half the change in each element's spin–orbit energy is Y +0.02, Mn +0.33, Co +0.14, B +0.00. That splits what two elements cause together equally between them, and would add up to the first part if second order were exact.", "Orbital moments are means over a site's atoms, projected on orthogonalised (Löwdin) atomic orbitals, in second variation, and positive where parallel to the atom's spin.", "The dipolar part is summed over the spin density of the run without spin–orbit coupling. It leaves out each atom's field on itself, taking an atom to be all the points that lie nearest to it.", "In its projected form, r²SCAN sees the spin density only along the direction that is being tested, so a tilt of the spins away from that direction has no exchange field.", "The finest k-mesh has 6,912 points. The directions' energies are summed on it by tetrahedra, which have no smearing but converge more slowly with the k-mesh. The density, the spin and orbital moments and the elements' shares have a Gaussian smearing of 0.1 eV. The PAW data and the cutoff, of 561 eV, are the defaults of the DFT code."]}, "run_times": {"this_property": ["r²SCAN single point (5 atoms, 864 k-points, spin-polarised): 16 s on 4 vCPUs (Intel Xeon).", "NumPy and SciPy, dipolar sum over the spin density: 2 s on 4 vCPUs (Intel Xeon).", "r²SCAN single point with force-theorem magnetic anisotropy, continued from the converged state (5 atoms, 864 k-points, 6,912-point k-mesh for the non-self-consistent bands, spin-polarised): 1.8 min on 4 vCPUs (Intel Xeon).", "Together these used 8.5 vCPU-minutes."]}}